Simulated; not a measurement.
{"material": "amorphous SiO₂/largely crystalline HfO₂ with an oxide layer of 50% Sc and 50% Te", "family": "dipole layers between amorphous silica and largely crystalline hafnia", "design": {"dopant": "Sc", "codopant": "Te", "share": 50}, "added_cations_1e14_per_cm2": {"Sc": 3.63, "Te": 3.63}, "method": "Learned potentials made this structure. NEP89 quenched the two films, and PET-MAD relaxed them, and then, with every mass set to 25 u, melted the middle of the stack at 5000 K, held it at 3200 K for 4.5 ps, cooled it to 1400 K in 9 ps and then to 100 K, and relaxed it. r²SCAN at 500 eV (PAW, Γ point, dipole correction) then relaxed it for up to 12 steps, towards 0.12 eV/Å. Atoms tagged 0 stayed where the potentials put them, and those tagged 2 moved as one body. The undoped stacks' and crystalline oxides' values were calculated beforehand in the DFT code, with the same PAW files. A threshold shift is the vacuum step of a blank, which is the same stack with a layer of HfO₂, less this stack's.", "check_against_measurements": "This method missed its check: for six elements, differences between mean shifts were 0.32 V off, where 0.25 was allowed and predicting no change gives 0.44. That supports a large change's direction, and not its size. The other quantities are unchecked. Measured with Sc alone, in other stacks: −0.05 V for a whole film of its oxide, with fixed charge taken out (Adachi et al., ECS Transactions 11(4), 157, 2007). No measured shift was compared for Te.", "limits": "There is no silicon channel, gate metal or fixed charge, and the layer was put at the interface by hand. The potentials have no explicit long-range electrostatics. PET-MAD's energies favour large dipoles more than r²SCAN's do, so it probably exaggerates differences between layers. The slab's free faces can set its gap. The melt's height is fixed by an assumed volume for each oxide, which the added thickness mostly repeats.", "note": "This is one small glass. Its step scatters from glass to glass by 0.6 to 1.2 V, depending on the layer, so only the mean of many is a prediction. A state's shares are as the DFT code divides it among the atoms, and another division would give other shares.", "zero_of_the_shifts": "The blank only adds HfO₂ to HfO₂, which should shift nothing, yet its vacuum step lies 0.26 ± 0.05 V from that of the stack with no layer, for an unknown cause. So the zero of these shifts is unsure by about that much, and those from the blank were mostly more negative than the measured ones.", "threshold_shift_of_all_cells_V": {"mean": -0.511, "standard_error": 0.065, "cells": 126, "mean_from_the_stack_with_no_layer": -0.248}, "r2SCAN": {"vacuum_step_hafnia_less_silica_eV": -1.644, "slab_gap_eV": 3.25, "highest_filled_state_shares": {"Si": 0.0, "O": 0.92, "Hf": 0.03, "Sc": 0.0, "Te": 0.04}, "lowest_empty_state_shares": {"Si": 0.0, "O": 0.45, "Hf": 0.09, "Sc": 0.03, "Te": 0.44}, "threshold_shift_V": -0.758, "largest_force_left_eV_per_angstrom": 0.081, "dopants": {"Sc": {"effective_coordination_number": 5.41, "oxygen_bond_angstrom": 2.11, "share_of_its_oxygens_on_Si": 0.17, "share_of_its_oxygens_on_Hf": 0.72}, "Te": {"effective_coordination_number": 3.4, "oxygen_bond_angstrom": 1.943, "share_of_its_oxygens_on_Si": 0.33, "share_of_its_oxygens_on_Hf": 0.53}}, "Si_O_Si_bridges": 43, "oxygens_on_one_Si": 10, "O_O_bonds": 0}, "structure_from_the_learned_potentials": {"cell_angstrom": [10.5, 10.5, 29.0], "elements": "Si O O O O O Si Si Si O O Si O O O O Si O Si O O Si Si O O O Si O O Si O O Si Si O Si O Si O O Si Si Si O O O O O Si O O O O O O O O O Si O O O Si O Si O Si O O O Si O Hf Hf Hf O O O O O O O O O O O O Hf Hf Hf O O Hf Hf Hf O Hf Hf O Hf Hf O O O O O Hf O O O Hf Hf O Hf O O O Hf O Hf O O O O O O O O Hf O O O O O O Hf Hf Hf O Hf O O O O O Sc O O O O O O Sc O O Te O Te Sc Sc O Te Te O O O", "tags": "1110001011101001010110000001010001111000110010010101001010110110100101012222112221122111111211222121212111221111211122122111122222122121222111221111111111111111111111", "positions_angstrom": [[8.87, 6.629, 10.786], [8.981, 5.41, 9.721], [5.851, 9.013, 9.917], [1.648, 9.165, 5.466], [3.771, 7.743, 5.088], [7.476, 1.032, 5.729], [3.959, 1.436, 12.398], [8.667, 5.42, 8.142], [9.964, 6.314, 13.614], [2.252, 8.842, 11.788], [6.094, 3.372, 11.043], [5.131, 8.196, 5.875], [9.775, 9.688, 12.189], [7.151, 5.95, 8.022], [3.136, 3.356, 7.031], [5.713, 5.177, 13.056], [9.757, 3.975, 6.12], [9.347, 6.005, 16.773], [4.71, 3.02, 7.003], [4.114, 1.613, 10.79], [1.913, 4.286, 9.304], [0.182, 9.459, 6.082], [2.316, 7.725, 5.784], [6.136, 0.165, 7.751], [9.752, 8.157, 5.745], [8.655, 4.036, 7.308], [6.038, 0.501, 6.192], [4.667, 7.559, 11.794], [9.465, 2.635, 5.315], [2.315, 4.686, 10.863], [4.958, 1.707, 6.065], [1.26, 6.576, 5.365], [10.224, 6.617, 5.93], [3.128, 7.576, 11.2], [2.482, 1.28, 13.007], [5.441, 2.263, 10.039], [9.746, 10.486, 15.716], [5.891, 5.716, 7.033], [1.317, 1.88, 8.333], [0.708, 3.971, 6.837], [6.709, 10.236, 9.247], [5.08, 4.145, 12.051], [0.189, 0.71, 8.492], [9.818, 6.382, 7.501], [6.77, 9.095, 12.39], [0.458, 9.828, 7.658], [9.933, 0.17, 5.366], [6.541, 1.108, 10.064], [9.016, 1.282, 6.082], [1.599, 3.802, 12.005], [6.062, 6.858, 5.859], [0.069, 0.195, 10.004], [9.345, 1.273, 7.703], [4.539, 5.926, 7.925], [3.395, 7.796, 9.65], [2.402, 7.455, 7.394], [7.286, 7.008, 10.998], [9.585, 5.311, 5.192], [9.546, 9.539, 10.59], [3.937, 4.585, 10.987], [4.741, 8.423, 7.446], [5.329, 0.212, 16.829], [6.232, 9.997, 13.61], [5.104, 2.772, 8.548], [6.131, 8.124, 11.261], [5.697, 9.625, 5.369], [1.774, 3.389, 7.902], [9.724, 7.926, 10.301], [5.662, 4.224, 6.434], [0.36, 5.266, 14.461], [3.788, 7.325, 8.201], [8.236, 9.831, 9.618], [4.326, 4.539, 23.472], [7.826, 9.792, 23.49], [6.075, 1.875, 22.375], [7.826, 0.76, 22.098], [2.787, 7.404, 19.989], [2.65, 8.648, 14.48], [6.077, 8.498, 23.86], [4.326, 3.286, 21.887], [7.829, 8.541, 21.905], [6.217, 9.851, 19.955], [7.755, 7.375, 18.178], [6.073, 5.687, 23.905], [6.072, 0.441, 23.911], [0.651, 1.353, 18.225], [6.586, 6.382, 16.174], [2.358, 5.856, 18.748], [4.348, 8.678, 19.806], [2.605, 1.184, 17.794], [6.022, 7.333, 20.175], [4.326, 0.759, 22.09], [9.113, 5.818, 18.794], [0.82, 3.278, 19.64], [4.325, 9.794, 23.487], [0.825, 0.76, 22.091], [0.825, 4.541, 23.478], [7.899, 3.057, 19.71], [4.328, 8.539, 21.904], [5.747, 0.768, 18.696], [7.824, 4.539, 23.476], [0.47, 5.389, 19.377], [2.575, 0.444, 23.908], [5.956, 2.328, 20.2], [3.82, 0.008, 19.132], [2.503, 4.544, 20.309], [2.577, 7.129, 22.384], [9.572, 3.247, 23.851], [3.221, 2.087, 15.754], [9.292, 7.234, 20.244], [4.087, 3.47, 19.802], [4.142, 8.959, 16.091], [9.578, 8.5, 23.861], [7.866, 8.618, 19.792], [9.602, 2.179, 20.307], [0.503, 7.612, 13.781], [7.826, 6.015, 22.092], [9.575, 1.878, 22.379], [1.842, 3.631, 17.872], [9.577, 7.13, 22.386], [2.577, 5.688, 23.905], [3.942, 6.977, 15.761], [1.559, 6.058, 16.869], [5.297, 4.126, 16.173], [2.573, 2.073, 20.02], [2.577, 3.248, 23.843], [0.821, 3.287, 21.893], [9.576, 0.443, 23.912], [2.576, 1.876, 22.374], [7.825, 3.288, 21.89], [0.66, 2.785, 15.128], [9.575, 5.688, 23.906], [0.827, 6.012, 22.091], [7.541, 1.691, 18.279], [0.826, 8.538, 21.904], [9.346, 0.932, 17.544], [0.825, 9.794, 23.486], [6.076, 7.13, 22.384], [6.074, 3.246, 23.844], [2.113, 3.218, 13.859], [7.336, 4.915, 19.223], [7.399, 0.504, 14.154], [4.327, 6.012, 22.087], [2.576, 8.5, 23.858], [3.072, 4.899, 14.406], [5.047, 5.585, 14.873], [8.518, 6.631, 14.287], [4.778, 8.086, 17.921], [4.999, 0.401, 13.046], [8.566, 2.252, 15.951], [4.347, 2.946, 13.017], [2.589, 10.018, 16.82], [0.367, 4.3, 16.492], [8.828, 9.867, 18.593], [9.596, 5.999, 12.096], [1.248, 9.394, 13.33], [4.339, 5.164, 18.692], [8.17, 7.374, 16.039], [2.097, 6.58, 15.028], [5.904, 6.341, 18.271], [4.494, 2.353, 17.997], [9.159, 1.296, 14.458], [5.096, 2.282, 15.941], [5.68, 9.046, 14.773], [9.524, 3.702, 18.323], [2.153, 6.277, 11.324]]}, "structure_after_r2SCAN": {"cell_angstrom": [10.5, 10.5, 29.0], "elements": "Si O O O O O Si Si Si O O Si O O O O Si O Si O O Si Si O O O Si O O Si O O Si Si O Si O Si O O Si Si Si O O O O O Si O O O O O O O O O Si O O O Si O Si O Si O O O Si O Hf Hf Hf O O O O O O O O O O O O Hf Hf Hf O O Hf Hf Hf O Hf Hf O Hf Hf O O O O O Hf O O O Hf Hf O Hf O O O Hf O Hf O O O O O O O O Hf O O O O O O Hf Hf Hf O Hf O O O O O Sc O O O O O O Sc O O Te O Te Sc Sc O Te Te O O O", "tags": "1110001011101001010110000001010001111000110010010101001010110110100101012222112221122111111211222121212111221111211122122111122222122121222111221111111111111111111111", "positions_angstrom": [[8.715, 6.65, 10.738], [8.908, 5.398, 9.728], [5.746, 9.072, 9.939], [1.648, 9.165, 5.466], [3.771, 7.743, 5.088], [7.476, 1.032, 5.729], [3.765, 1.462, 12.324], [8.667, 5.42, 8.142], [9.632, 6.472, 13.585], [2.045, 8.882, 11.673], [5.993, 3.374, 11.068], [5.131, 8.196, 5.875], [9.665, 9.642, 12.116], [7.151, 5.95, 8.022], [3.136, 3.356, 7.031], [5.555, 5.179, 13.048], [9.757, 3.975, 6.12], [8.9, 6.245, 16.642], [4.71, 3.02, 7.003], [4.013, 1.636, 10.728], [1.864, 4.328, 9.258], [0.182, 9.459, 6.082], [2.316, 7.725, 5.784], [6.136, 0.165, 7.751], [9.752, 8.157, 5.745], [8.655, 4.036, 7.308], [6.038, 0.501, 6.192], [4.522, 7.642, 11.834], [9.465, 2.635, 5.315], [2.213, 4.733, 10.818], [4.958, 1.707, 6.065], [1.26, 6.576, 5.365], [10.224, 6.617, 5.93], [3.002, 7.628, 11.178], [2.26, 1.332, 12.862], [5.382, 2.263, 10.045], [9.286, 10.695, 15.749], [5.891, 5.716, 7.033], [1.317, 1.88, 8.333], [0.708, 3.971, 6.837], [6.64, 10.253, 9.255], [4.944, 4.146, 12.034], [0.189, 0.71, 8.492], [9.818, 6.382, 7.501], [6.633, 9.144, 12.419], [0.458, 9.828, 7.658], [9.933, 0.17, 5.366], [6.486, 1.114, 10.096], [9.016, 1.282, 6.082], [1.441, 3.846, 11.908], [6.062, 6.858, 5.859], [0.023, 0.168, 9.988], [9.345, 1.273, 7.703], [4.539, 5.926, 7.925], [3.377, 7.794, 9.644], [2.402, 7.455, 7.394], [7.138, 7.055, 10.958], [9.585, 5.311, 5.192], [9.47, 9.514, 10.509], [3.83, 4.612, 10.961], [4.741, 8.423, 7.446], [4.856, 0.37, 16.646], [6.004, 10.062, 13.593], [5.104, 2.772, 8.548], [5.998, 8.177, 11.281], [5.697, 9.625, 5.369], [1.774, 3.389, 7.902], [9.611, 7.905, 10.217], [5.662, 4.224, 6.434], [-0.051, 5.383, 14.438], [3.788, 7.325, 8.201], [8.166, 9.836, 9.574], [3.702, 4.674, 23.282], [7.202, 9.926, 23.3], [5.451, 2.009, 22.185], [7.202, 0.894, 21.908], [2.178, 7.573, 19.803], [2.452, 8.64, 14.277], [5.453, 8.632, 23.67], [3.702, 3.421, 21.697], [7.205, 8.676, 21.715], [5.586, 9.996, 19.86], [7.182, 7.532, 17.996], [5.449, 5.821, 23.715], [5.448, 0.575, 23.721], [0.127, 1.426, 18.12], [6.206, 6.534, 15.966], [1.804, 6.0, 18.619], [3.764, 8.826, 19.629], [2.062, 1.327, 17.56], [5.42, 7.466, 19.981], [3.702, 0.893, 21.9], [8.547, 5.971, 18.611], [0.24, 3.373, 19.459], [3.701, 9.928, 23.297], [0.201, 0.895, 21.901], [0.201, 4.675, 23.288], [7.27, 3.237, 19.524], [3.704, 8.673, 21.714], [5.206, 0.875, 18.536], [7.2, 4.673, 23.286], [-0.105, 5.492, 19.157], [1.951, 0.578, 23.718], [5.362, 2.448, 20.031], [3.243, 0.148, 18.898], [1.898, 4.656, 20.133], [1.953, 7.264, 22.194], [8.948, 3.382, 23.661], [2.879, 2.298, 15.535], [8.693, 7.377, 20.058], [3.493, 3.592, 19.635], [3.754, 9.098, 15.91], [8.954, 8.634, 23.671], [7.224, 8.746, 19.621], [8.96, 2.279, 20.085], [0.235, 7.714, 13.728], [7.202, 6.149, 21.902], [8.951, 2.012, 22.189], [1.294, 3.655, 17.683], [8.953, 7.265, 22.196], [1.953, 5.822, 23.715], [3.572, 7.041, 15.748], [1.106, 6.119, 16.728], [4.886, 4.342, 16.167], [2.001, 2.198, 19.877], [1.953, 3.382, 23.653], [0.197, 3.422, 21.704], [8.952, 0.577, 23.722], [1.952, 2.011, 22.184], [7.201, 3.422, 21.7], [0.308, 2.836, 14.938], [8.951, 5.822, 23.716], [0.203, 6.146, 21.901], [6.88, 1.973, 18.018], [0.202, 8.672, 21.714], [8.769, 1.192, 17.502], [0.201, 9.929, 23.296], [5.452, 7.264, 22.194], [5.45, 3.38, 23.654], [1.868, 3.228, 13.773], [6.752, 5.077, 18.996], [7.076, 0.668, 14.124], [3.703, 6.147, 21.897], [1.952, 8.634, 23.668], [2.755, 4.987, 14.252], [4.693, 5.718, 14.747], [8.182, 6.902, 14.16], [4.295, 8.284, 17.766], [4.717, 0.358, 12.99], [8.276, 2.566, 15.806], [4.18, 2.952, 12.977], [2.159, 10.225, 16.484], [-0.148, 4.395, 16.321], [8.073, 10.12, 18.46], [9.373, 6.051, 12.08], [1.022, 9.449, 13.194], [3.772, 5.315, 18.58], [7.726, 7.602, 15.896], [1.768, 6.625, 14.929], [5.32, 6.458, 17.988], [3.959, 2.477, 17.827], [8.861, 1.467, 14.414], [4.725, 2.5, 15.888], [5.46, 9.09, 14.757], [8.953, 3.806, 18.145], [2.045, 6.318, 11.277]]}, "run_times": ["melt and quench of 2 cells with the learned potential PET-MAD, 64 runs (166 atoms): 2,055 to 4,814 s each on 4 vCPUs (AMD EPYC, Intel Xeon).", "r²SCAN relaxation, 128 runs (166 atoms): 116 to 928 s each on 16 vCPUs (AMD EPYC, Intel Xeon).", "HSE06 single point, 4 runs (166 atoms): 445 to 542 s each on 16 vCPUs (AMD EPYC)."]}